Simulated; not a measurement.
{"formula": "Cs2NaGaP2", "space_group": "Ibam", "property": "electric field gradients and quadrupole couplings", "method": {"name": "r²SCAN+rVV10", "program": "dft", "known_error": "In our tests on 74 crystals, 83 quadrupole couplings of various elements lay typically 10% from the measured ones, and within 25% four times in five, though small ones can be far off."}, "notes": ["The gradients are for atoms at rest. Vzz is the tensor's principal value of largest size. A coupling is the size of eQVzz/h, for the isotope's tabulated quadrupole moment Q (Stone, IAEA, INDC(NDS)-0833, 2021).", "The remaining notes are on the crystal's structure and ground state.", "The gap in r²SCAN+rVV10 is typically 20 to 30% too narrow, by our tests."], "values": {"sites": {"Cs": {"Vzz_1e21_V_per_m2": -5.44, "asymmetry": 0.26, "isotope": "133Cs", "quadrupole_coupling_size_MHz": 0.451, "highest_NQR_line_MHz": 0.096}, "Na": {"Vzz_1e21_V_per_m2": 1.41, "asymmetry": 0.36, "isotope": "23Na", "quadrupole_coupling_size_MHz": 3.54, "highest_NQR_line_MHz": 1.81}, "Ga": {"Vzz_1e21_V_per_m2": 0.55, "asymmetry": 0.63, "Vzz_axis": "along b", "isotope": "69Ga", "quadrupole_coupling_size_MHz": 2.26, "highest_NQR_line_MHz": 1.2}, "P": {"Vzz_1e21_V_per_m2": -5.14, "asymmetry": 0.38}}}, "structure": {"cell": {"a": 6.705, "b": 15.879, "c": 6.444}, "sites": [["Cs", "8j", 0.2311, 0.1744, 0], ["Na", "4a", 0, 0, 0.25], ["Ga", "4b", 0.5, 0, 0.25], ["P", "8j", 0.1978, 0.4186, 0]], "relaxed_in": "r²SCAN+rVV10", "starting_structure": "a calculated one from the Materials Project"}, "ground_state": {"method": "r²SCAN+rVV10", "program": "dft", "energy_above_hull_meV_per_atom": 0, "magnetic_order": "none"}, "notes_on_the_results": {"notes": ["By Löwdin's projections, Ga's p orbital along the axis of Vzz holds 0.63 electrons, and the two across it 0.63 each on average. These counts move charge from anions to cations, so they compare only between sites with like neighbours, and to about 0.03 electron. In our tests an imbalance of under 0.2 electron followed the gradient poorly."]}, "run_times": {"this_property": ["r²SCAN+rVV10 single point with electric field gradients (12 atoms, 120 k-points): 35 s on 4 vCPUs (Intel Xeon).", "r²SCAN+rVV10 single point (12 atoms, 120 k-points): 80 s on 4 vCPUs (Intel Xeon).", "Together these used 7.7 vCPU-minutes."]}}